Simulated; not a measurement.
{"formula": "CuNi2Se3", "space_group": "P2_1/m", "property": "orbital make-up of the electronic states", "method": {"name": "r²SCAN+rVV10, with Löwdin's projections of the states", "program": "our DFT code", "known_error": "In our tests on 61 crystals, our DFT code and VASP agreed within 0.05 eV on a centre and 1 point on a share nine times in ten, but another choice of orbitals often changes a share by 10 to 60% of itself, and typically moves a centre by 0.1 eV, or by 0.3 for an early metal's d and 0.7 for a metal's p."}, "notes": ["Our DFT code projects the states on free atoms' orbitals, made orthogonal by Löwdin's method, and our own script averages over energy, so counts and shares are approximate.", "A shell's centre is the mean energy of the middle 80% of its filled states, over all its element's atoms, and its marks are the means around their 10% and 90% points. Its count includes its share of the bonds, so a formally empty shell has one too.", "Energies are from the Fermi level, and states are counted down to −12 eV, or −17 for Se 4p. A shell may have gaps between its marks, so its centre is a mean and needn't be a level. Weight in a distant band can pull a mark far out, and the centre too.", "Densities of states are of both spins, and are converged to about 5%, except beside narrow peaks and in dips. Those at the Fermi level are averaged over about 0.1 eV, so beside a steep edge they take in its tail.", "The rest of the states lies in shells that aren't named, such as most elements' outer s, or in no orbital, as between the atoms. Most metals' empty p shells aren't projected on, so their neighbours' counts and shares take in part of that weight.", "These states are calculated without spin–orbit coupling, which would split Se 4p.", "The remaining notes are on the crystal's structure and ground state.", "Without a U, r²SCAN+rVV10 can turn an insulating sulfide or selenide with moments into a metal, as r²SCAN did GaV₄S₈ in our tests, though most such metals had no gap in HSE06 either."], "caution": "The crystal's structure or ground state is in some doubt; see the notes after the results.", "structure": {"cell": {"a": 6.735, "b": 3.466, "c": 9.32, "beta": 102.09}, "sites": [["Cu", "2e", 0.1053, 0.25, 0.0836], ["Ni", "2e", 0.5616, 0.25, 0.4242], ["Ni", "2e", 0.7132, 0.25, 0.7032], ["Se", "2e", 0.0707, 0.25, 0.8188], ["Se", "2e", 0.2201, 0.25, 0.4764], ["Se", "2e", 0.4595, 0.25, 0.1765]], "relaxed_in": "r²SCAN+rVV10", "starting_structure": "a calculated one from the Open Quantum Materials Database"}, "values": {"filled_shells": {"Cu 3d": {"electrons_per_atom": 9.6, "centre_eV": -2.98, "lower_mark_eV": -4.4, "upper_mark_eV": -1.3}, "Ni 3d": {"electrons_per_atom": 8.7, "centre_eV": -2.25, "lower_mark_eV": -4.3, "upper_mark_eV": -0.8}, "Se 4p": {"electrons_per_atom": 4.5, "centre_eV": -3.75, "lower_mark_eV": -6.1, "upper_mark_eV": -0.7}}, "states_at_the_fermi_level_per_eV_per_atom": 0.66, "mean_states_per_eV_per_atom_in_ranges_from_the_fermi_level": {"−1.5 to 0 eV": 0.98, "−0.3 to 0 eV": 0.73, "0 to 0.3 eV": 0.61, "0 to 1.5 eV": 0.55}, "shares_at_the_fermi_level_percent": {"Se 4p": 46, "Ni 3d": 41, "Cu 3d": 8, "the rest": 5}, "states_at_the_fermi_level_per_eV_per_atom_of_its_element": {"Cu 3d": 0.32, "Ni 3d": 0.81, "Se 4p": 0.61}}, "ground_state": {"method": "r²SCAN+rVV10", "program": "our DFT code", "energy_above_hull_meV_per_atom": 129, "magnetic_order": "antiferromagnetic"}, "notes_on_the_results": {"notes": ["Within 1.5 eV of the Fermi level the density of states, per eV and atom and averaged over about 0.1 eV, is highest (1.33) at −1.25 eV. Within 1.5 eV of the Fermi level it is lowest (0.15) at the upper end of that range.", "The remaining notes are on the crystal's structure and ground state.", "DFT often gives a metal weak moments that the real one lacks, so this one's may not be real."]}, "run_times": {"this_property": ["Our DFT code, r²SCAN+rVV10 single point with density of states (24 atoms, 144 k-points, 800-point k-mesh for the density of states, spin-polarised): 4.5 min on 16 vCPUs (AMD EPYC)."]}}